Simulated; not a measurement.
{"formula": "Rb2SeCl6", "space_group": "Fm-3m", "property": "electronic permittivity and Born charges", "method": {"name": "HSE06 perturbation theory, with the ions held, on the structure from r²SCAN+rVV10", "program": "dft", "known_error": "In our tests of HSE06 on 19 crystals without moments, the electronic permittivity was typically 2% from the measured one, and at worst 35% too low."}, "notes": ["The indices and the reflectance, at normal incidence, hold well below the gap and above the vibrations, and the polarisability is by Clausius and Mossotti's relation.", "Tensors have x along a and y in the plane of a and b, and a Born tensor is that of the atom at its site's listed position, with a row for each direction of the field.", "The structure's stability wasn't tested in HSE06.", "The remaining notes are on the crystal's structure and ground state.", "The gap of a halide in r²SCAN+rVV10 is typically 25 to 35% too narrow, by our tests."], "values": {"electronic_permittivity": 3.46, "refractive_index": 1.86, "principal_refractive_indices": [1.86, 1.86, 1.86], "birefringence": 0.0, "reflectance_below_the_gap": 0.09, "electronic_polarisability_Å3_per_formula_unit": 26.3, "electronic_permittivity_tensor": [[3.46, 0, 0], [0, 3.46, 0], [0, 0, 3.46]], "born_charges_e": [{"site": "Rb", "mean": 1.26}, {"site": "Se", "mean": 4.34}, {"site": "Cl", "mean": -1.14, "tensor": [[-2.45, 0, 0], [0, -0.49, 0], [0, 0, -0.49]]}]}, "structure": {"cell": {"a": 9.92}, "sites": [["Rb", "8c", 0.25, 0.25, 0.25], ["Se", "4a", 0, 0, 0], ["Cl", "24e", 0.2432, 0, 0]], "relaxed_in": "r²SCAN+rVV10", "starting_structure": "a measured one from the Crystallography Open Database"}, "ground_state": {"method": "r²SCAN+rVV10", "program": "dft", "energy_above_hull_meV_per_atom": 0, "magnetic_order": "none"}, "run_times": {"this_property": ["HSE06 single point (9 atoms, 16 k-points): 8 s on 16 vCPUs (AMD EPYC).", "HSE06 DFPT permittivity and Born charges with their ground state (9 atoms, 16 k-points, 32-point k-mesh for the field's response in a reduced basis, 600-point k-mesh for the sum of the electric susceptibility, 2×2×2 k-mesh for the exact exchange in that response): 7.6 min on 16 vCPUs (AMD EPYC).", "Together these used 2.1 vCPU-hours."]}}